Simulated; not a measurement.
{"formula": "Rb3LiNp2S6", "space_group": "C2/m", "property": "effective masses", "method": {"name": "r²SCAN+rVV10 without spin–orbit coupling or phonons, as the bare bands' conductivity masses, averaged over each edge's carriers at 300 K", "program": "The DFT code and BoltzTraP2 26.3.1"}, "notes": ["A carrier's mass is the harmonic mean over directions.", "The distance to the next band is the least at one k-point, among the states within 0.1 eV of the edge.", "The masses are averaged over magnetic domains.", "The moments are held in their order, which a real crystal may have lost at 300 K. Another order, even of nearly the same energy, can halve or double a heavy mass.", "Values are capped at 50 mₑ. A heavier mass is only rough, and the interpolation's noise can make it far too light.", "In reality an actinide's 5f bands are much changed by spin–orbit coupling and by correlation, which are left out, so the figures for any edge that is made of them are only a rough guide.", "The remaining notes are on the crystal's structure and ground state.", "A partly filled 5f shell has several states in r²SCAN, and a calculation can end in one that is up to 0.1 eV per atom above the lowest, with another gap and another ranking of the magnetic orders.", "The ground state's moments on neptunium are the spins alone, without the orbital moments that spin–orbit coupling brings. The real moments on neptunium, and their order, may be quite different, or they may vanish.", "r²SCAN puts the filled 5f levels of neptunium too high and the empty ones too low, so the real gap may be much wider than r²SCAN's.", "With spin–orbit coupling a gap in r²SCAN+rVV10 is usually too narrow, so it needn't be nearer the real one than the gap without.", "r²SCAN+rVV10 can choose the wrong magnetic order, or give one to a crystal that really has none."], "caution": "Some of these results are doubtful; see the notes after them.", "values": {"electron_mass_mₑ": 11, "electron_masses_by_direction_mₑ": {"along b": 4.8, "along a": 14, "normal to the ab plane": "over 50"}, "electron_density_of_states_mass_mₑ": 11, "effective_density_of_conduction_states_at_300_K_per_cm3": 8.8e+20, "distance_to_the_next_conduction_band_of_its_spin_eV": 0.04, "hole_mass_mₑ": 20, "hole_masses_by_direction_mₑ": {"along b": 12, "at 15° from the normal to the bc plane": 20, "at 15° from c": "over 50"}, "hole_density_of_states_mass_mₑ": 14, "effective_density_of_valence_states_at_300_K_per_cm3": 1.4e+21, "distance_to_the_next_valence_band_of_its_spin_eV": 0.0}, "structure": {"cell": {"a": 7.022, "b": 12.186, "c": 7.903, "beta": 106.98}, "sites": [["Rb", "2a", 0, 0, 0], ["Rb", "4g", 0, 0.3426, 0], ["Li", "2d", 0, 0.5, 0.5], ["Np", "4h", 0, 0.1672, 0.5], ["S", "4i", 0.2166, 0, 0.6881], ["S", "8j", 0.2395, 0.3248, 0.6945]], "relaxed_in": "r²SCAN+rVV10", "starting_structure": "a calculated one from the Alexandria database"}, "ground_state": {"method": "r²SCAN+rVV10", "program": "dft", "energy_above_hull_meV_per_atom": 12, "magnetic_order": "antiferromagnetic"}, "notes_on_the_results": {"notes": ["Electrons: 4.83 mₑ along b, 13.5 along a and 3700 normal to the ab plane, with a harmonic mean of 10.7. Their density-of-states mass, with all bands and valleys, is 10.7 mₑ. At the edge's own wavevector, the next band of its spin lies 0.08 eV higher. Among the states within 0.1 eV of the edge, that vertical distance falls to about 0.04 eV.", "Holes: 11.8 mₑ along b, 20.2 at 15° from the normal to the bc plane and 59 at 15° from c, with a harmonic mean of 19.9. Their density-of-states mass, with all bands and valleys, is 14.3 mₑ. At the edge's own wavevector, the next band of its spin lies 0.02 eV lower. Among the states within 0.1 eV of the edge, that vertical distance falls to zero.", "HSE06 puts a band edge in another valley, so the masses may differ from these.", "The gap of these bands, 1.14 eV, is well under HSE06's, 2.53, so their edges may be other states than the real ones, or have other shapes.", "The magnetic cell is twice as large as the crystal's primitive cell. That folds the bands, so the next band can be the same one, brought from another wavevector."], "on_the_method": {"known_error": "We have no test on magnets or on bands as narrow as its electrons' and holes', whose masses depend strongly on the functional, and whose real carriers often hop as small polarons."}}, "run_times": {"this_property": ["r²SCAN+rVV10 single point with band energies, with its SCF unconverged, 6 runs (24 atoms, 96 k-points, spin-polarised): from 10 min to 23 min (both of those: bands at 320 k-points) on 16 vCPUs (Intel Xeon), summing to 94 min.", "r²SCAN+rVV10 single point with band energies, 6 runs (24 atoms, 96 k-points, spin-polarised): from 6.2 min (bands at 1 k-point) to 18 min (bands at 320 k-points) on 32 vCPUs, summing to 74 min.", "BoltzTraP2, band interpolation and Boltzmann transport (24 atoms, 20 bands, 317 irreducible k-points): 11 s on 4 vCPUs (AMD EPYC).", "Together these used 64 vCPU-hours."]}}